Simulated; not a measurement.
{"subject": "Diffusion of Se along the coincidence interface of Rh(111) with O-terminated α-quartz SiO2(0001)", "series": ["Solutes and the host's own atoms diffusing along the coincidence interface of Rh(111) with O-terminated α-quartz SiO2(0001), in which the moving element changes", "Diffusion of Se along interfaces of Rh (fcc), in which the liner or cap changes"], "method": "Plane-wave PAW r²SCAN, at a cutoff of 540 eV, with no spin–orbit coupling, zero-point energy, tunnelling or entropy. The periodic cell has 160 sites and one defect, 9.7 Å from its images. Its size is fixed, as are the atoms at its second interface, 14.8 Å away through the Rh and 11.1 Å on the other side. The perfect crystal's cell has 108 sites, and meshes that are about as dense. A learned potential proposed the defect's forms and the hops between them, some of several atoms at once, from 4.5 Å into the Rh, where heights are negative, to 1.0 Å beyond the interface. The guest wasn't tried on the sites of the SiO2 or inside that, where it may lie lower. An optimiser of ours then relaxed on r²SCAN's forces the forms that might be lowest, and the forms and saddles of the lowest routes, aiming at 0.03 eV/Å, on 6 k-points and with a Gaussian smearing of 0.25 eV. Those runs had no spin. It passed by those of the host's hops that the potential, corrected by the case's DFT results, put about 0.3 eV or more under their route's top. Hops in which atoms pass from site to site in a ring round the cell were left out. Each relaxed hop was traced from end to end, in steps that move no atom by more than about 1 Å, so a short one may have no points but its ends and its top. No frequencies were calculated. Each energy is a single point on 28 k-points, with a search for lower electronic states, extrapolated from a smearing of 0.15 eV. There the program solves a few k-points and interpolates to the rest, and the search's trials take a coarser mesh. The other methods are such single points on r²SCAN's deciding structures, on 28 k-points, scaled to their own volume of Rh: PBEsol (510 eV, lengths × 0.9943) and RPBE (510 eV, lengths × 1.0142). Lengths, charges and moments are r²SCAN's. A route is a chain of hops that carries Se on without end, at least partly along the named direction, and its migration barrier is its highest point over that defect's lowest form. A guest and its vacancy or extra atom travel together, within about half the cell's width, so routes on which they part are left out. Each activation energy counts from the lowest state in its own cell, so where the interface binds the mover it can have a higher one than the crystal and still carry more. An activation energy adds the cost of forming that defect from the lowest state of Se in the same cell, with the host's atoms taken from or given to the perfect crystal.", "known_errors": "In random cases without a gap, a second search, twice as hard and on another potential, changed the easiest direction's value by 0.03 eV on average (2% of the mean value), and by over 0.1 eV in 4 of 32, and the other direction's by 0.02 eV on average (1% of the mean value), and by over 0.1 eV in 3 of 32. In tests, mostly of metals' grain boundaries, a new search in a cell of about twice the area changed the easiest direction's value by 0.15 eV on average (8% of the mean value), and by over 0.1 eV in 7 of 12, and the other direction's by 0.13 eV on average (6% of the mean value), and by over 0.1 eV in 3 of 11. One ordered boundary or interface at 0 K isn't a real one, which is more disordered and has many routes.", "lab_check": "This sort missed its lab check, of activation energies along wires' interfaces. Differences between liners or caps were off by 0.39 eV, or 128% of their measured size. Real liners and caps are often amorphous, and ours are crystals.", "clean_interface": {"method": "r²SCAN", "surface_cells_of_wire_and_partner": [13, 4], "angle_between_their_shortest_lattice_vectors_deg": 13.9, "wire_strain_percent": 0, "partner_principal_strains_percent": [-1.5, -1.5], "wire_thickness_A": 14.8, "partner_thickness_A": 11.1, "wire_atoms_in_a_full_layer": 13, "wire_atoms_added_at_the_interface": 1, "wires_outer_layers": [{"atoms": 1, "spacing_from_the_partners_first_layer_A": -0.61}, {"atoms": 13, "spacing_from_the_partners_first_layer_A": 1.71}], "pairs_across_the_interface": {"Rh-O": {"shortest_A": 1.97, "within_2.5_A": {"pairs_per_nm2": 20.9, "mean_A": 2.13}}, "Rh-Si": {"shortest_A": 2.73, "within_3.04_A": {"pairs_per_nm2": 3.7, "mean_A": 2.9}}}, "work_of_parting_one_layer_within_the_wire_J_m2": 4.72, "found_by": "learned potentials' searches over translations and the number of the wire's atoms, with the lowest forms relaxed in r²SCAN. The orientation and termination were chosen, and the interface was kept sharp."}, "in_the_perfect_crystal": [{"defect": "Se on a site", "searched": {"PET-MAD": {"starts": 5, "forms": 1}, "r²SCAN": {"forms": 1}}, "forms": [{"form": "A", "Se": {"neighbours_A": {"Rh": [2.7, 2.7, 2.7, 2.71, 2.71, 2.71, 2.72, 2.72, 2.72, 2.72, 2.73, 2.73]}, "next_atom_beyond_those_A": 3.78, "Voronoi_volume_A3": 14.1, "from_the_nearest_Rh_site_A": 0.02, "Bader_charge_e": -0.11}, "over_the_lowest_form_eV": {"r²SCAN": 0.0}}], "lowest_form_over_the_lowest_state_of_Se_here_eV": {"r²SCAN": 0.0, "PBEsol": 0.0, "RPBE": 0.0}}, {"defect": "Se in place of Rh, with one Rh vacancy", "searched": {"PET-MAD": {"starts": 20, "forms": 4, "paths": 8}, "r²SCAN": {"forms": 1, "paths": 2}}, "forms": [{"form": "A", "Se": {"neighbours_A": {"Rh": [2.5, 2.5, 2.5, 2.5, 2.75, 2.76, 2.94, 2.95, 2.95, 2.95, 3.15]}, "next_atom_beyond_those_A": 3.48, "Voronoi_volume_A3": 15.9, "from_the_nearest_Rh_site_A": 0.45, "Bader_charge_e": -0.1}, "emptiest_Rh_site_before_it_was_emptied": {"neighbours_A": {"Rh": [2.69, 2.69, 2.69, 2.69, 2.69, 2.69, 2.69, 2.69, 2.69, 2.69, 2.69, 2.69]}, "next_atom_beyond_those_A": 3.8, "Voronoi_volume_A3": 13.7}, "nearest_atom_to_that_site_now_A": 2.24, "Se_to_that_A": 2.24, "over_the_lowest_form_eV": {"r²SCAN": 0.0}}], "lowest_form_over_the_lowest_state_of_Se_here_eV": {"r²SCAN": 1.18, "PBEsol": 1.47, "RPBE": 1.15}, "main_hops": [{"hop": 1, "between_forms": ["A", "A"], "atoms_that_move_A": [["Se", 1.79]], "Se_at_the_top": {"neighbours_A": {"Rh": [2.37, 2.37, 2.37, 2.37]}, "next_atom_beyond_those_A": 3.01, "Voronoi_volume_A3": 17.0, "Bader_charge_e": -0.03}, "top_over_its_two_ends_eV": {"r²SCAN": [0.27, 0.27]}, "top_over_the_lowest_form_eV": {"r²SCAN": 0.27}}, {"hop": 2, "between_forms": ["A", "A"], "atoms_that_move_A": [["Rh", 2.66]], "Rh_at_the_top": {"neighbours_A": {"Se": [2.34], "Rh": [2.49, 2.49, 2.66, 2.73, 2.74]}, "next_atom_beyond_those_A": 3.24, "Voronoi_volume_A3": 17.4, "Bader_charge_e": 0.07}, "top_over_its_two_ends_eV": {"r²SCAN": [1.44, 1.44]}, "top_over_the_lowest_form_eV": {"r²SCAN": 1.44}}], "lowest_route_in_any_direction": {"hops_in_a_repeat": 4, "repeat_A": 2.69, "highest_hop": 2, "migration_barrier_eV": {"r²SCAN": 1.44, "PBEsol": 1.56, "RPBE": 1.34}}}, {"defect": "Se as an interstitial, or on a site beside an interstitial Rh atom", "not_calculated": "The learned potential put this defect's forms, and any routes that it found, over 1 eV above another's."}], "at_the_interface": [{"defect": "Se on a site", "searched": {"PET-MAD": {"starts": 42, "forms": 27}, "r²SCAN": {"forms": 1}}, "forms": [{"form": "A", "Se": {"height_A": -1.07, "neighbours_A": {"Rh": [2.5, 2.5, 2.53, 2.55, 2.71, 2.71, 2.85, 2.94, 2.96]}, "next_atom_beyond_those_A": 3.2, "Voronoi_volume_A3": 16.4, "from_the_nearest_Rh_site_A": 0.28, "Bader_charge_e": -0.11}, "host_atoms_well_off_their_sites": 1, "over_the_lowest_form_eV": {"r²SCAN": 0.0}}], "lowest_form_over_the_lowest_state_of_Se_here_eV": {"r²SCAN": 0.08, "PBEsol": 0.02, "RPBE": 0.21}}, {"defect": "Se in place of Rh, with one Rh vacancy", "searched": {"PET-MAD": {"starts": 292, "forms": 343, "paths": 441}, "r²SCAN": {"forms": 30, "paths": 20, "further_tops_looked_at": 18}}, "forms": [{"form": "A", "Se": {"height_A": -1.09, "neighbours_A": {"Rh": [2.45, 2.49, 2.5, 2.7, 2.76, 2.78, 2.93, 2.96]}, "next_atom_beyond_those_A": 3.14, "Voronoi_volume_A3": 18.0, "from_the_nearest_Rh_site_A": 0.32, "Bader_charge_e": -0.12}, "emptiest_Rh_site_before_it_was_emptied": {"height_A": -1.03, "neighbours_A": {"O": [2.17, 2.79], "Rh": [2.56, 2.61, 2.63, 2.64, 2.65, 2.68, 2.69, 2.71, 2.79], "Si": [3.04]}, "next_atom_beyond_those_A": 3.39, "Voronoi_volume_A3": 13.6}, "nearest_atom_to_that_site_now_A": 2.39, "Se_to_that_A": 2.43, "host_atoms_well_off_their_sites": 1, "over_the_lowest_form_eV": {"r²SCAN": 0.0}}, {"form": "B", "Se": {"height_A": -1.05, "neighbours_A": {"Rh": [2.41, 2.46, 2.59, 2.59, 2.64, 2.73, 2.9, 2.95], "O": [2.76]}, "next_atom_beyond_those_A": 3.41, "Voronoi_volume_A3": 15.9, "from_the_nearest_Rh_site_A": 0.39, "Bader_charge_e": -0.06}, "emptiest_Rh_site_before_it_was_emptied": {"height_A": -1.01, "neighbours_A": {"O": [2.04]}, "next_atom_beyond_those_A": 2.59, "Voronoi_volume_A3": 13.3}, "nearest_atom_to_that_site_now_A": 1.67, "Se_to_that_A": 2.97, "over_the_lowest_form_eV": {"r²SCAN": 1.19}}, {"form": "C", "Se": {"height_A": -0.84, "neighbours_A": {"O": [1.88]}, "next_atom_beyond_those_A": 2.43, "Voronoi_volume_A3": 14.9, "from_the_nearest_Rh_site_A": 0.46, "Bader_charge_e": 0.36}, "emptiest_Rh_site_before_it_was_emptied": {"height_A": -0.92, "neighbours_A": {"O": [2.27], "Rh": [2.61, 2.65, 2.67, 2.67, 2.68, 2.7, 2.71, 2.73, 2.77]}, "next_atom_beyond_those_A": 3.11, "Voronoi_volume_A3": 14.8}, "nearest_atom_to_that_site_now_A": 2.32, "Se_to_that_A": 2.32, "over_the_lowest_form_eV": {"r²SCAN": 2.06}}], "lowest_form_over_the_lowest_state_of_Se_here_eV": {"r²SCAN": 0.0, "PBEsol": 0.0, "RPBE": 0.0}, "main_hops": [{"hop": 1, "between_forms": ["one that isn't listed", "one that isn't listed"], "atoms_that_move_A": [["Rh", 2.61]], "Rh_at_the_top": {"height_A": -0.86, "neighbours_A": {"O": [1.98, 2.36], "Se": [2.34], "Rh": [2.56, 2.65, 2.77, 2.8]}, "next_atom_beyond_those_A": 3.22, "Voronoi_volume_A3": 15.7, "Bader_charge_e": 0.49}, "top_over_the_lowest_form_eV": {"r²SCAN": 2.44}}, {"hop": 2, "between_forms": ["B", "C"], "atoms_that_move_A": [["Se", 2.64]], "Se_at_the_top": {"height_A": -0.79, "neighbours_A": {"O": [1.86]}, "next_atom_beyond_those_A": 2.33, "Voronoi_volume_A3": 16.9, "Bader_charge_e": 0.44, "moment_muB": -0.0}, "top_over_its_two_ends_eV": {"r²SCAN": [1.29, 0.42]}, "top_over_the_lowest_form_eV": {"r²SCAN": 2.48}}, {"hop": 3, "between_forms": ["one that isn't listed", "one that isn't listed"], "atoms_that_move_A": [["Rh", 2.59], ["O", 0.91]], "Rh_at_the_top": {"height_A": -0.94, "neighbours_A": {"O": [1.95]}, "next_atom_beyond_those_A": 2.44, "Voronoi_volume_A3": 16.1, "Bader_charge_e": 0.46, "moment_muB": 0.66}, "top_over_the_lowest_form_eV": {"r²SCAN": 2.5}}], "lowest_route_along_[-101]": {"hops_in_a_repeat": 28, "repeat_A": {"[-101]": 6.72, "[1-21]": 6.98}, "highest_hop": 3, "migration_barrier_eV": {"r²SCAN": 2.5, "PBEsol": 2.51, "RPBE": 2.23}}, "lowest_route_along_[1-21]": {"hops_in_a_repeat": 28, "repeat_A": {"[-101]": 6.72, "[1-21]": 6.98}, "highest_hop": 3, "migration_barrier_eV": {"r²SCAN": 2.5, "PBEsol": 2.51, "RPBE": 2.23}}}, {"defect": "Se as an interstitial, or on a site beside an interstitial Rh atom", "searched": {"PET-MAD": {"starts": 328, "forms": 176, "paths": 608}, "r²SCAN": {"forms": 19, "paths": 14, "further_tops_looked_at": 21}}, "forms": [{"form": "A", "Se": {"height_A": -1.13, "neighbours_A": {"Rh": [2.32, 2.45, 2.46, 2.5, 2.61, 2.7, 2.74, 2.9, 2.91]}, "next_atom_beyond_those_A": 3.0, "Voronoi_volume_A3": 14.0, "from_the_nearest_Rh_site_A": 0.44, "Bader_charge_e": -0.1}, "Rh_atom_farthest_off_a_site": {"height_A": 0.58, "neighbours_A": {"O": [2.12, 2.12, 2.5], "Se": [2.32], "Rh": [2.36]}, "next_atom_beyond_those_A": 2.66, "Voronoi_volume_A3": 12.7, "from_the_nearest_Rh_site_A": 1.91}, "Se_to_that_A": 2.32, "host_atoms_well_off_their_sites": 1, "over_the_lowest_form_eV": {"r²SCAN": 0.0}}, {"form": "B", "Se": {"height_A": -1.03, "neighbours_A": {"Rh": [2.41, 2.44, 2.46, 2.48, 2.6, 2.74, 2.8, 2.93], "O": [2.99]}, "next_atom_beyond_those_A": 3.12, "Voronoi_volume_A3": 14.5, "from_the_nearest_Rh_site_A": 0.53, "Bader_charge_e": -0.11}, "Rh_atom_farthest_off_a_site": {"height_A": 0.83, "neighbours_A": {"O": [2.0, 2.06, 2.26, 2.53], "Se": [2.41], "Rh": [2.46], "Si": [2.49]}, "next_atom_beyond_those_A": 2.81, "Voronoi_volume_A3": 11.8, "from_the_nearest_Rh_site_A": 2.13}, "Se_to_that_A": 2.41, "host_atoms_well_off_their_sites": 2, "over_the_lowest_form_eV": {"r²SCAN": 0.38}}, {"form": "C", "Se": {"height_A": -1.12, "neighbours_A": {"Rh": [2.31, 2.4, 2.43, 2.44, 2.48]}, "next_atom_beyond_those_A": 2.82, "Voronoi_volume_A3": 14.0, "from_the_nearest_Rh_site_A": 0.5, "Bader_charge_e": -0.08}, "Rh_atom_farthest_off_a_site": {"height_A": 0.51, "neighbours_A": {"O": [1.99, 2.11, 2.36], "Se": [2.31], "Rh": [2.41, 2.47]}, "next_atom_beyond_those_A": 3.03, "Voronoi_volume_A3": 12.0, "from_the_nearest_Rh_site_A": 1.85}, "Se_to_that_A": 2.31, "host_atoms_well_off_their_sites": 3, "over_the_lowest_form_eV": {"r²SCAN": 0.38}}, {"form": "D", "Se": {"height_A": -1.11, "neighbours_A": {"Rh": [2.3, 2.38, 2.46, 2.48, 2.53, 2.63, 2.86, 2.9]}, "next_atom_beyond_those_A": 3.0, "Voronoi_volume_A3": 13.8, "from_the_nearest_Rh_site_A": 0.61, "Bader_charge_e": -0.03}, "Rh_atom_farthest_off_a_site": {"height_A": 0.56, "neighbours_A": {"O": [2.01, 2.04]}, "next_atom_beyond_those_A": 2.3, "Voronoi_volume_A3": 12.1, "from_the_nearest_Rh_site_A": 1.69}, "Se_to_that_A": 2.3, "host_atoms_well_off_their_sites": 3, "over_the_lowest_form_eV": {"r²SCAN": 0.45}}, {"form": "E", "Se": {"height_A": -1.12, "neighbours_A": {"Rh": [2.32, 2.45, 2.45, 2.45, 2.47, 2.61]}, "next_atom_beyond_those_A": 2.88, "Voronoi_volume_A3": 14.0, "from_the_nearest_Rh_site_A": 0.73, "Bader_charge_e": -0.05}, "Rh_atom_farthest_off_a_site": {"height_A": 0.55, "neighbours_A": {"O": [2.01, 2.03]}, "next_atom_beyond_those_A": 2.32, "Voronoi_volume_A3": 13.0, "from_the_nearest_Rh_site_A": 1.83}, "Se_to_that_A": 2.32, "host_atoms_well_off_their_sites": 3, "over_the_lowest_form_eV": {"r²SCAN": 0.53}}], "lowest_form_over_the_lowest_state_of_Se_here_eV": {"r²SCAN": 1.16, "PBEsol": 1.37, "RPBE": 1.61}, "main_hops": [{"hop": 1, "between_forms": ["E", "D"], "atoms_that_move_A": [["Se", 1.84], ["Rh", 1.81], ["Rh", 1.78], ["O", 0.81]], "Se_at_the_top": {"height_A": -1.14, "neighbours_A": {"Rh": [2.28, 2.31, 2.34, 2.38, 2.56, 2.65, 2.86]}, "next_atom_beyond_those_A": 2.98, "Voronoi_volume_A3": 14.0, "Bader_charge_e": 0.03, "moment_muB": 0.0}, "top_over_its_two_ends_eV": {"r²SCAN": [0.92, 1.0]}, "top_over_the_lowest_form_eV": {"r²SCAN": 1.45}}, {"hop": 2, "between_forms": ["C", "B"], "atoms_that_move_A": [["Rh", 2.4], ["O", 1.03]], "Rh_at_the_top": {"height_A": 0.46, "neighbours_A": {"O": [2.15, 2.31, 2.35], "Se": [2.16], "Rh": [2.55]}, "next_atom_beyond_those_A": 2.71, "Voronoi_volume_A3": 12.8, "Bader_charge_e": 0.45, "moment_muB": 0.52}, "top_over_its_two_ends_eV": {"r²SCAN": [1.13, 1.13]}, "top_over_the_lowest_form_eV": {"r²SCAN": 1.51}}], "lowest_route_along_[-101]": {"hops_in_a_repeat": 14, "repeat_A": {"[-101]": 2.69, "[1-21]": 9.31}, "highest_hop": 2, "migration_barrier_eV": {"r²SCAN": 1.51, "PBEsol": 1.6, "RPBE": 1.27}}, "lowest_route_along_[1-21]": {"hops_in_a_repeat": 14, "repeat_A": {"[-101]": 2.69, "[1-21]": 9.31}, "highest_hop": 2, "migration_barrier_eV": {"r²SCAN": 1.51, "PBEsol": 1.6, "RPBE": 1.27}}}], "result": {"in the perfect crystal": {"carried_in_r²SCAN_by": "Se in place of Rh, with one Rh vacancy", "activation_energy_eV": {"r²SCAN": 2.62, "PBEsol": 3.03, "RPBE": 2.49}}, "along [-101]": {"carried_in_r²SCAN_by": "Se in place of Rh, with one Rh vacancy", "activation_energy_eV": {"r²SCAN": 2.5, "PBEsol": 2.51, "RPBE": 2.23}}, "along [1-21]": {"carried_in_r²SCAN_by": "Se in place of Rh, with one Rh vacancy", "activation_energy_eV": {"r²SCAN": 2.5, "PBEsol": 2.51, "RPBE": 2.23}}, "segregation_energy_eV_negative_if_bound": {"r²SCAN": -1.98, "PBEsol": -1.86, "RPBE": -2.0}, "easiest_top_over_the_lowest_state_in_the_perfect_crystal_eV": {"r²SCAN": 0.53, "PBEsol": 0.66, "RPBE": 0.23}, "easiest_direction_less_the_perfect_crystal_eV": {"r²SCAN": -0.12, "PBEsol": -0.52, "RPBE": -0.26}, "agreement": "The methods agree on the sign. In r²SCAN, PBEsol and RPBE the activation energy is lower along the interface. They span 0.40 eV, or 77% of the largest.", "with_the_segregation_energy_counted": {"about": "That difference plus the segregation energy is the change in the activation energy of the flux of Se, while it's dilute and in equilibrium with the perfect crystal. A strongly bound one soon fills its sites, and then gains less.", "easiest_direction_less_the_perfect_crystal_eV": {"r²SCAN": -2.1, "PBEsol": -2.37, "RPBE": -2.26}, "agreement": "The methods agree on the sign. In r²SCAN, PBEsol and RPBE that flux has a lower activation energy along the interface. They span 0.27 eV, or 11% of the largest."}, "log10_rates": {"about": "The common logarithm of (kT/h) exp(−E/kT), per second, with that activation energy as E. The prefactor is assumed, and entropies and correlation are left out, so it may be off by a few powers of ten.", "at_100_C": {"easiest direction": {"r²SCAN": -20.9, "PBEsol": -21.0, "RPBE": -17.2, "spread": 3.8}, "perfect crystal": {"r²SCAN": -22.5, "PBEsol": -28.0, "RPBE": -20.7, "spread": 7.3}}, "at_400_C": {"easiest direction": {"r²SCAN": -5.6, "PBEsol": -5.6, "RPBE": -3.5, "spread": 2.1}, "perfect crystal": {"r²SCAN": -6.5, "PBEsol": -9.5, "RPBE": -5.5, "spread": 4.0}}}}, "structures": {"of": "Se in place of Rh, with one Rh vacancy, at the interface, relaxed in r²SCAN", "cell_A": [[9.4058, 2.3273, 0.0], [-6.7184, 6.982, 0.0], [1.2485, 0.1723, 25.9086]], "interface_at_z_A": 12.95, "symbols": "Si Si Si Si O O O O O O O O Rh Rh Rh Rh Rh Rh Rh Rh Rh Rh Rh Rh Rh O O O O O O O O Si Si Si Si O O O O O O O O Si Si Si Si O O O O O O O O Si Si Si Si O O O O O O O O Si Si Si Si O O O O O O O O Rh Rh Rh Rh Rh Rh Rh Rh Rh Rh Rh Rh Rh Rh Rh Rh Rh Rh Rh Rh Rh Rh Rh Rh Rh Rh Rh Rh Rh Rh Rh Rh Rh Rh Rh Rh Rh Rh Rh Rh Rh Rh Rh Rh Rh Rh Rh Rh Rh Rh Rh Rh Rh Rh Rh Rh Rh Rh Rh Rh Rh Rh Rh Rh Rh Rh Rh Rh Rh Rh Rh Rh Rh Rh Rh Rh Rh Se", "lowest_form_A": [[6.76, 2.8, 22.11], [3.54, 5.82, 22.06], [2.09, 1.31, 22.21], [-1.37, 5.14, 22.06], [6.55, 1.61, 23.21], [3.37, 4.38, 22.75], [-4.51, 6.91, 23.08], [-1.42, 3.8, 22.94], [-1.53, 6.42, 23.09], [1.36, 2.38, 23.24], [3.61, 6.9, 23.31], [6.4, 4.16, 22.87], [-2.98, 6.44, 24.56], [2.43, 1.87, 24.94], [1.06, 4.14, 24.84], [-0.33, 6.39, 24.82], [5.12, 1.81, 24.82], [3.71, 4.15, 24.73], [2.33, 6.46, 24.86], [1.05, 8.77, 24.84], [6.4, 4.16, 24.82], [5.03, 6.44, 24.83], [3.72, 8.83, 24.82], [-0.25, 1.8, 24.83], [-1.66, 4.07, 24.86], [5.35, 1.39, 13.77], [1.19, 4.03, 13.77], [9.4, 1.78, 14.02], [5.45, 5.98, 13.62], [0.47, 6.55, 14.13], [3.98, 3.55, 13.55], [-3.64, 6.21, 14.22], [7.96, 4.07, 13.98], [1.22, 5.28, 14.83], [4.48, 2.48, 14.66], [-3.59, 4.68, 14.81], [8.88, 3.07, 14.85], [5.49, 3.18, 15.71], [2.69, 5.76, 15.29], [0.73, 1.59, 15.45], [-1.98, 4.68, 15.3], [0.44, 4.84, 16.19], [3.33, 1.72, 15.5], [5.03, 6.55, 16.13], [8.04, 2.53, 16.12], [6.57, 2.59, 16.76], [3.55, 6.09, 16.61], [2.0, 1.5, 16.41], [-1.06, 4.6, 16.7], [-0.6, 8.08, 17.17], [3.57, 4.78, 17.54], [-4.75, 7.08, 17.22], [-1.26, 3.14, 17.32], [-1.48, 5.74, 17.76], [1.98, 2.66, 17.54], [3.02, 7.33, 17.5], [6.58, 3.51, 18.08], [-0.96, 7.14, 18.43], [2.64, 3.81, 18.44], [3.77, 8.54, 18.28], [7.3, 4.86, 18.57], [-2.15, 7.8, 19.31], [1.44, 4.61, 19.15], [9.31, 2.39, 19.0], [6.19, 5.92, 18.98], [0.33, 6.93, 19.38], [3.59, 3.22, 19.59], [4.75, 8.01, 19.45], [-1.1, 2.29, 19.82], [1.06, 5.76, 20.23], [4.38, 2.05, 20.35], [5.68, 6.9, 20.16], [9.11, 3.3, 20.32], [5.82, 2.58, 20.82], [2.36, 6.28, 21.03], [1.17, 1.3, 20.88], [-2.5, 5.28, 20.91], [0.06, 5.18, 21.33], [3.57, 1.62, 21.68], [4.89, 6.0, 21.22], [8.28, 2.65, 21.54], [-2.92, 5.53, 1.05], [2.51, 0.88, 1.05], [1.16, 3.21, 1.11], [-0.21, 5.52, 1.03], [-1.54, 7.84, 1.12], [3.83, 3.21, 1.04], [2.49, 5.52, 1.12], [1.16, 7.87, 1.05], [6.53, 3.22, 1.04], [5.15, 5.53, 1.05], [3.85, 7.86, 1.06], [-0.19, 0.86, 1.11], [-1.56, 3.21, 1.11], [-1.54, 4.73, 3.28], [-2.86, 7.07, 3.29], [2.5, 2.41, 3.26], [1.15, 4.75, 3.28], [-0.19, 7.06, 3.26], [5.19, 2.41, 3.28], [3.84, 4.74, 3.26], [2.5, 7.06, 3.29], [7.87, 2.41, 3.25], [6.53, 4.74, 3.27], [-4.22, 4.76, 3.24], [-5.56, 7.07, 3.26], [-0.19, 2.41, 3.28], [-0.17, 3.97, 5.47], [-1.52, 6.3, 5.46], [3.85, 1.65, 5.48], [2.51, 3.97, 5.46], [1.17, 6.31, 5.47], [6.54, 1.65, 5.47], [5.19, 3.97, 5.46], [3.85, 6.3, 5.47], [2.51, 8.63, 5.47], [7.88, 3.96, 5.47], [-2.87, 3.98, 5.48], [-4.22, 6.3, 5.47], [1.16, 1.65, 5.47], [1.16, 3.21, 7.68], [-0.17, 5.54, 7.64], [-1.52, 7.86, 7.68], [3.86, 3.2, 7.66], [2.51, 5.52, 7.71], [1.18, 7.86, 7.67], [6.55, 3.2, 7.67], [5.2, 5.53, 7.64], [3.85, 7.85, 7.67], [-0.17, 0.87, 7.67], [-1.51, 3.2, 7.65], [-2.86, 5.52, 7.66], [2.51, 0.88, 7.68], [2.55, 2.44, 9.89], [1.2, 4.76, 9.9], [-0.18, 7.08, 9.82], [5.18, 2.42, 9.86], [3.84, 4.75, 9.86], [2.52, 7.07, 9.94], [7.87, 2.4, 9.92], [6.54, 4.73, 9.85], [5.22, 7.08, 9.82], [-5.54, 7.04, 9.87], [-0.19, 2.41, 9.86], [-1.49, 4.7, 9.85], [-2.85, 7.1, 9.86], [2.53, 4.08, 12.16], [1.12, 6.42, 12.08], [6.41, 1.65, 12.01], [5.23, 3.96, 11.94], [3.91, 6.38, 12.04], [2.48, 8.63, 12.07], [7.86, 3.98, 12.03], [-2.82, 3.98, 11.94], [-4.16, 6.34, 12.1], [-0.15, 4.04, 12.05], [-1.53, 6.25, 11.89], [-1.57, 6.5, 14.32], [1.4, 1.56, 11.86]], "top_of_the_easiest_route_A": [[6.76, 2.8, 22.11], [3.54, 5.82, 22.06], [2.09, 1.31, 22.21], [-1.37, 5.14, 22.06], [6.55, 1.61, 23.21], [3.37, 4.38, 22.75], [-4.51, 6.91, 23.08], [-1.42, 3.8, 22.94], [-1.53, 6.42, 23.09], [1.36, 2.38, 23.24], [3.61, 6.9, 23.31], [6.4, 4.16, 22.87], [-2.98, 6.44, 24.56], [2.43, 1.87, 24.94], [1.06, 4.14, 24.84], [-0.33, 6.39, 24.82], [5.12, 1.81, 24.82], [3.71, 4.15, 24.73], [2.33, 6.46, 24.86], [1.05, 8.77, 24.84], [6.4, 4.16, 24.82], [5.03, 6.44, 24.83], [3.72, 8.83, 24.82], [-0.25, 1.8, 24.83], [-1.66, 4.07, 24.86], [5.12, 1.31, 13.73], [1.07, 4.16, 13.94], [9.83, 2.55, 13.76], [5.47, 5.89, 13.64], [0.32, 6.7, 14.48], [3.84, 3.39, 13.49], [-3.67, 6.1, 14.23], [7.93, 4.36, 13.96], [1.14, 5.39, 14.96], [4.39, 2.46, 14.7], [-3.56, 4.58, 14.84], [8.92, 3.43, 14.81], [5.52, 3.12, 15.64], [2.66, 5.89, 15.29], [0.63, 1.88, 15.69], [-1.96, 4.65, 15.37], [0.49, 4.87, 16.37], [3.26, 1.76, 15.62], [5.04, 6.48, 16.15], [8.07, 2.51, 15.86], [6.66, 2.55, 16.65], [3.54, 6.07, 16.62], [1.94, 1.56, 16.55], [-1.04, 4.64, 16.78], [-0.47, 8.05, 17.15], [3.52, 4.69, 17.45], [-4.86, 7.05, 17.17], [-1.24, 3.19, 17.4], [-1.52, 5.8, 17.8], [2.0, 2.56, 17.8], [3.03, 7.25, 17.59], [6.68, 3.48, 17.96], [-0.96, 7.2, 18.43], [2.64, 3.84, 18.52], [3.77, 8.51, 18.3], [7.3, 4.83, 18.58], [-2.16, 7.94, 19.22], [1.44, 4.69, 19.16], [9.3, 2.34, 19.04], [6.14, 5.84, 19.0], [0.27, 6.98, 19.45], [3.62, 3.38, 19.7], [4.81, 8.02, 19.43], [-1.14, 2.24, 19.84], [1.05, 5.81, 20.26], [4.38, 2.12, 20.35], [5.69, 6.88, 20.15], [9.1, 3.28, 20.34], [5.84, 2.59, 20.81], [2.36, 6.31, 21.04], [1.17, 1.29, 20.88], [-2.46, 5.26, 20.88], [0.08, 5.19, 21.37], [3.57, 1.61, 21.66], [4.9, 6.02, 21.24], [8.28, 2.63, 21.57], [-2.92, 5.52, 1.05], [2.51, 0.87, 1.04], [1.16, 3.21, 1.11], [-0.22, 5.52, 1.03], [-1.54, 7.84, 1.12], [3.82, 3.2, 1.04], [2.48, 5.52, 1.11], [1.16, 7.87, 1.05], [6.52, 3.21, 1.04], [5.14, 5.53, 1.05], [3.85, 7.86, 1.06], [-0.2, 0.85, 1.1], [-1.56, 3.2, 1.11], [-1.56, 4.73, 3.28], [-2.88, 7.06, 3.28], [2.49, 2.4, 3.26], [1.14, 4.74, 3.26], [-0.21, 7.06, 3.25], [5.18, 2.4, 3.27], [3.83, 4.73, 3.25], [2.49, 7.06, 3.29], [7.86, 2.4, 3.25], [6.52, 4.73, 3.28], [-4.23, 4.75, 3.24], [-5.58, 7.06, 3.25], [-0.2, 2.4, 3.27], [-0.21, 3.96, 5.45], [-1.55, 6.29, 5.45], [3.83, 1.63, 5.48], [2.49, 3.96, 5.45], [1.15, 6.3, 5.45], [6.51, 1.63, 5.46], [5.17, 3.95, 5.46], [3.83, 6.29, 5.46], [2.49, 8.62, 5.47], [7.86, 3.95, 5.46], [-2.9, 3.95, 5.47], [-4.22, 6.29, 5.48], [1.15, 1.63, 5.47], [1.14, 3.18, 7.63], [-0.2, 5.53, 7.61], [-1.56, 7.85, 7.67], [3.82, 3.19, 7.67], [2.5, 5.51, 7.64], [1.15, 7.85, 7.66], [6.52, 3.18, 7.68], [5.18, 5.52, 7.64], [3.83, 7.84, 7.68], [-0.2, 0.86, 7.67], [-1.52, 3.18, 7.65], [-2.88, 5.51, 7.66], [2.47, 0.86, 7.69], [2.44, 2.44, 9.99], [1.13, 4.74, 9.71], [-0.22, 7.05, 9.81], [5.15, 2.43, 9.82], [3.81, 4.72, 9.83], [2.51, 7.05, 9.9], [7.85, 2.4, 9.91], [6.52, 4.72, 9.84], [5.18, 7.07, 9.83], [-5.56, 7.04, 9.87], [-0.2, 2.43, 9.91], [-1.54, 4.72, 9.83], [-2.89, 7.1, 9.88], [3.76, 1.67, 12.02], [1.22, 3.93, 12.01], [6.47, 1.66, 12.03], [5.16, 3.96, 11.95], [3.9, 6.25, 12.05], [2.48, 8.6, 12.07], [7.85, 4.03, 12.01], [-2.86, 3.94, 11.91], [-4.16, 6.25, 12.09], [1.13, 1.45, 12.11], [-1.5, 6.17, 11.92], [-1.63, 6.44, 14.36], [1.28, 6.47, 11.94]]}, "run_times": ["search for forms and paths on the learned potential PET-MAD, 24 runs (107 to 161 atoms): 2 to 1,349 s each on 8 vCPUs (AMD EPYC, Intel Xeon).", "search for forms and paths on the learned potential PET-MAD, 2 runs (159 to 161 atoms): 8,989 to 10,992 s each on 16 vCPUs (AMD EPYC).", "force constants on the learned potential PET-MAD, from which DFT's optimiser starts, 27 runs (159 to 161 atoms): 44 to 289 s each on 8 vCPUs (AMD EPYC, Intel Xeon).", "r²SCAN relaxations of forms, paths and saddles in the DFT code, 35 runs (159 to 161 atoms): 21 to 279 s each on one H100.", "r²SCAN single point, with a search for lower electronic states, in the DFT code, 19 runs (107 to 161 atoms): 41 to 104 s each on one H100.", "PBEsol stresses of the perfect crystal, for its lattice, in the DFT code (1 atoms): 6 s on 16 vCPUs (AMD EPYC).", "PBEsol single point, with a search for lower electronic states, in the DFT code, 12 runs (107 to 161 atoms): 22 to 37 s each on one H100.", "RPBE stresses of the perfect crystal, for its lattice, in the DFT code (1 atoms): 5 s on 16 vCPUs (AMD EPYC).", "RPBE single point, with a search for lower electronic states, in the DFT code, 11 runs (107 to 161 atoms): 24 to 37 s each on one H100.", "RPBE single point, with a search for lower electronic states, in the DFT code (160 atoms): 27 s on one H200.", "r²SCAN relaxations of forms, paths and saddles in the DFT code, 4 runs (107 to 108 atoms): 335 to 1,101 s each on 8 vCPUs (AMD EPYC 9755).", "r²SCAN single point, with a search for lower electronic states, in the DFT code (108 atoms): 37 s on one H200."]}